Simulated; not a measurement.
{"formula": "BaGa2Sn6", "space_group": "P4/mmm", "property": "Mössbauer parameters", "of": {"nucleus": "119Sn"}, "method": {"name": "r²SCAN", "program": "dft", "known_error": "In our tests its isomer shifts missed 27 measured ones by 0.12 mm/s on average, and its splittings were typically a quarter off, and too large for tin(II)."}, "notes": ["The parameters are for atoms at rest. Velocities are for the γ ray of 23.87 keV. The splitting has the sign of eQVzz, for the excited level's tabulated quadrupole moment Q of −132 mb (Stone, IAEA, INDC(NDS)-0833, 2021). A site's number counts its element's sites in the structure's order.", "The isomer shift is against CaSnO₃ or SnO₂, from the density at the nucleus by a straight line that is fitted to the measured shifts of 27 sites. How well it ranks similar crystals hasn't been tested.", "Spin–orbit coupling is left out, which can move the gradients at and beside Sn. In our tests it moved some heavy elements' by next to nothing, and Bi's in Bi₂Se₃ by over half.", "The remaining notes are on the crystal's structure and ground state.", "r²SCAN puts grey tin, the reference for Sn, about 0.1 eV per atom too far below white tin, the metal (against the real difference in Mehl et al., arXiv:2010.07168). So a metal's formation energy can be about 0.1 eV too high for each Sn atom, as our fit to measured intermetallics also finds, with a wide scatter. That changes its energy above the hull only where elemental Sn is a competing phase."], "values": {"sites": {"Sn1": {"isomer_shift_mm_per_s": 3.22, "quadrupole_splitting_mm_per_s": -0.3, "Vzz_1e21_V_per_m2": 3.62, "asymmetry": 0, "Vzz_axis": "along c"}, "Sn2": {"isomer_shift_mm_per_s": 3.0, "quadrupole_splitting_mm_per_s": 0.03, "Vzz_1e21_V_per_m2": -0.42, "asymmetry": 0, "Vzz_axis": "along c"}, "Sn3": {"isomer_shift_mm_per_s": 2.64, "quadrupole_splitting_mm_per_s": 0.66, "Vzz_1e21_V_per_m2": -7.96, "asymmetry": 0.06, "Vzz_axis": "along c"}}, "mean_isomer_shift_mm_per_s": 2.8}, "structure": {"cell": {"a": 4.843, "c": 10.434}, "sites": [["Ba", "1a", 0, 0, 0], ["Ga", "2h", 0.5, 0.5, 0.1222], ["Sn", "1b", 0, 0, 0.5], ["Sn", "1d", 0.5, 0.5, 0.5], ["Sn", "4i", 0, 0.5, 0.2773]], "relaxed_in": "r²SCAN", "starting_structure": "a calculated one from the Alexandria database"}, "ground_state": {"method": "r²SCAN", "program": "dft", "energy_above_hull_meV_per_atom": 164, "magnetic_order": "none"}, "notes_on_the_results": {"notes": ["At Sn1, a coarser mesh of k-points changes the quadrupole splitting by 0.02 mm/s.", "By Löwdin's projections, Sn1's valence shell holds 1.77 s and 2.12 p electrons, of which the p orbital along the axis of Vzz holds 0.68 electrons, and the two across it 0.72 each on average; Sn2's valence shell holds 1.72 s and 2.20 p electrons, of which the p orbital along the axis of Vzz holds 0.73 electrons, and the two across it 0.73 each on average; Sn3's valence shell holds 1.55 s and 2.37 p electrons, of which the p orbital along the axis of Vzz holds 0.86 electrons, and the two across it 0.76 each on average. These counts move charge from anions to cations, so they compare only between sites with like neighbours, and to about 0.03 electron. In our tests an imbalance of under 0.2 electron followed the gradient poorly. In a few test crystals an s electron was worth about +3.6 mm/s of shift, and a p electron −0.4."]}, "run_times": {"this_property": ["r²SCAN single point with electric field gradients (9 atoms, 1,620 k-points): 18 s on 16 vCPUs (AMD EPYC).", "r²SCAN single point with electric field gradients (9 atoms, 768 k-points): 25 s on 4 vCPUs (AMD EPYC).", "r²SCAN single point (9 atoms, 384 k-points): 21 s on 4 vCPUs (AMD EPYC).", "Together these used 7.9 vCPU-minutes."]}}